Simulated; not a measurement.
{"series": "Loss of X from Ti(OH)2X2 as a radical, in the gas", "what_changes": "the ligand X", "about": "These values are gathered from the members' own records, and the series may have further members that aren't given here. A pair of members is compared in the methods that have both. The methods disagree on it if two put it in opposite orders, each by more than any stated margin, and it's otherwise too close to tell if one is within that margin. Signs are counted likewise. A percentage is null where the mean size is within the margin. Agreement between methods doesn't show that they're right.", "quantities": [{"quantity": "the reaction's enthalpy at 298 K, in kJ/mol", "methods_and_checks": ["Single points, in Gaussian bases, on PBE0-D3(BJ) structures, with shared vibrational and spin–orbit terms. CCSD(T) is in a triple-zeta basis, with MP2's correction to quadruple zeta. A member may never have been made. The check that follows covers only the members that are marked as within it. On 30 measured transition metals' bond enthalpies (nearly all to F, Cl or methyl, and none of them to Zr or Hf), ωB97M-V is off by a mean of 18 kJ/mol (4.8%), and passes the marks that were set beforehand."], "members": [{"member": "TiF2(OH)2 (X = F)", "note": "It's within the check.", "ωB97M-V": 545.2, "PBE0-D3(BJ)": 547.1, "r²SCAN-D4": 585.1, "ωB97M(2)": 554.7, "CCSD(T)": 555.4}, {"member": "TiCl2(OH)2 (X = Cl)", "note": "It's within the check.", "ωB97M-V": 377.0, "PBE0-D3(BJ)": 390.6, "r²SCAN-D4": 423.5, "ωB97M(2)": 392.3, "CCSD(T)": 389.7}, {"member": "Ti(NMe2)2(OH)2 (X = NMe2, dimethylamido)", "note": "ωB97M-V's reaction energy is 31 kJ/mol below CCSD(T)'s 326 (both electronic), so the main value is unsure.", "ωB97M-V": 284.0, "PBE0-D3(BJ)": 287.4, "r²SCAN-D4": 300.0, "ωB97M(2)": 306.7, "CCSD(T)": 315.1}], "agreement": {"margin": 4.0, "all methods": {"on_each_member's_sign": {"agree": 3, "disagree": 0}, "on_each_pair's_order": {"agree": 3, "disagree": 0}}, "PBE0-D3(BJ) against ωB97M-V": {"on_each_member's_sign": {"agree": 3, "disagree": 0}, "on_each_pair's_order": {"agree": 3, "disagree": 0}, "mean_difference": 6.3, "mean_absolute_difference_as_percent_of_the_mean_size": 1.6, "mean_absolute_difference_in_changes_between_members_as_percent_of_their_mean_size": 4.5}, "r²SCAN-D4 against ωB97M-V": {"on_each_member's_sign": {"agree": 3, "disagree": 0}, "on_each_pair's_order": {"agree": 3, "disagree": 0}, "mean_difference": 34.1, "mean_absolute_difference_as_percent_of_the_mean_size": 8.5, "mean_absolute_difference_in_changes_between_members_as_percent_of_their_mean_size": 11.7}, "ωB97M(2) against ωB97M-V": {"on_each_member's_sign": {"agree": 3, "disagree": 0}, "on_each_pair's_order": {"agree": 3, "disagree": 0}, "mean_difference": 15.8, "mean_absolute_difference_as_percent_of_the_mean_size": 3.9, "mean_absolute_difference_in_changes_between_members_as_percent_of_their_mean_size": 5.1}, "CCSD(T) against ωB97M-V": {"on_each_member's_sign": {"agree": 3, "disagree": 0}, "on_each_pair's_order": {"agree": 3, "disagree": 0}, "mean_difference": 18.0, "mean_absolute_difference_as_percent_of_the_mean_size": 4.5, "mean_absolute_difference_in_changes_between_members_as_percent_of_their_mean_size": 8.0}}}, {"quantity": "the length of the bond that breaks, in Å", "methods_and_checks": ["Relaxed in PBE0-D3(BJ), in the DFT code. On 33 measured gas-phase bond lengths, PBE0-D3(BJ) is off by a mean of 0.009 Å (0.5%), and passes the marks that were set beforehand."], "members": [{"member": "TiF2(OH)2 (X = F)", "PBE0-D3(BJ)": 1.761}, {"member": "TiCl2(OH)2 (X = Cl)", "PBE0-D3(BJ)": 2.2}, {"member": "Ti(NMe2)2(OH)2 (X = NMe2, dimethylamido)", "PBE0-D3(BJ)": 1.886}]}]}